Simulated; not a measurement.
{"material": "amorphous Al₀.₉Si₀.₁O₁.₅₅ on Si", "family": "amorphous insulators on silicon, germanium and other cubic channels", "design": {"channel": "Si", "host": "Al", "guest": "Si", "share": 0.1, "nitrogen": 0}, "what": "one periodic stack of amorphous Al₀.₉Si₀.₁O₁.₅₅ and Si(001), with two interfaces", "formula": "Al48O98Si93", "method": "A stack is periodic, with two abrupt interfaces on Si(001), and has no native oxide, interlayer, hydrogen or fixed charge. The insulator has just enough extra anions to take the electrons of the faces' cut bonds. The insulator was melted and quenched between the faces by the learned potential PET-MAD, with every mass set to 25 u, under restraints that keep the channel whole, its back bonds free of anions, the anions apart and the film unpolarised. Then r²SCAN relaxed it for up to about eight steps at one k-point, with the channel's inner planes held, and lined up the two sides by the potentials at their atoms. The insulator's edges are medians over 6 cells of the glass alone, which PET-MAD quenched and r²SCAN relaxed. They are from PBE0 with 1/ε∞ of exact exchange, in one snapshot of PET-MAD's zero-point and 300 K vibrations. The channel's edges are HSE06's at r²SCAN's lattice, with the valence edge raised as spin–orbit coupling raises r²SCAN's. The code is our DFT code, but for the channel's lattice and spin–orbit shift and the glass's ε∞, which are VASP's.", "check_against_measurements": {"summary": "This method failed its check, against internal photoemission from one group on 12 channels and photoemission from seven groups on silicon. Between channels, a change in the insulator's conduction edge over the channel's valence edge was 0.68 eV off (root mean square), where 0.5 was allowed and predicting no change gives 0.70. A change of insulator was 0.69 eV off for electrons, against 0.64, and 0.87 for holes, against 0.92. Without silica, both were about twice as far off as predicting no change. Against internal photoemission, the conduction edges of insulators other than silica lay 0.5 eV too low on silicon, on average, and 0.5 eV too high on germanium. Barriers for holes were 0.7 eV too high on average, and Al₂O₃'s and HfO₂'s on silicon 0.9 to 2.3 eV too high. Nine of the alloy channels weren't compared, SiGe among them. The channel's gap, which the barrier for electrons subtracts, is unchecked, as are the density, the permittivity and the bonds.", "properties": {}}, "caveats": ["The potential feels no long-range field, and it sets where the ions near the interface end up, and so the interface's dipole. Melting eight pairs again in r²SCAN moved their mean barriers by up to 0.7 eV, and the standard errors leave that out.", "A stack has a gap if r²SCAN gives it over 0.3 eV at its one k-point. The others are averaged in, and the mean is unsound if they are the majority.", "By our own rule, a cell is partly crystallised if its cations' strongest Bragg peak is over half a perfect crystal's. Glassy ones have 0.15 to 0.4 of it, and some lie between.", "The hybrid's gaps of these glasses can miss those of real films by about 2 eV either way. Silica's is 9.9 eV against a measured 8.9 (Afanas'ev and Stesmans, 2000)."], "why_null": "On silicon, melts by this potential put the conduction edges of Al₂O₃, AlN and ZrO₂ 0.9 to 1.7 eV below those from internal photoemission, so such melts' barriers are left null where the cations are mostly Al or mostly Zr.", "against_photoemission": "This very pair wasn't compared. In the check's Al₂O₃ on Si, the insulator's conduction edge over the channel's valence edge is 1.37 eV below the median of 4 series of measurements (whose values span 0.6 eV), and the barrier for holes is 1.87 eV above the median of 6 series of measurements (whose values span 1.0 eV). This design may miss by another amount.", "this_stack": {"electron_barrier_ev": null, "hole_barrier_ev": null, "r2scan_gap_at_one_k_point_ev": 1.092}, "mean_of_all_stacks": {"electron_barrier_ev": null, "hole_barrier_ev": null, "percent_with_a_gap": 100.0}, "partly_crystallised": false, "strongest_bragg_peak_of_the_cations": 0.205, "mean_atom_of_the_channel_faces": {"bonds_to_insulator_anions": 2.0, "bonds_to_insulator_cations": 0.0, "bonds_along_the_face": 0.0, "share_with_under_four_bonds": 0.0}, "largest_force_left_ev_angstrom": 0.11, "quench_ps": 13.8, "structure_from_learned_potential": {"lattice_angstrom": [[10.88, 0.0, 0.0], [0.0, 10.88, 0.0], [0.0, 0.0, 31.281]], "sites_fractional": [["Si", 0.0135, 0.0163, 0.4377], ["Si", 0.2237, 0.2191, 0.4336], ["Si", 0.0358, 0.5126, 0.4374], ["Si", 0.2318, 0.7334, 0.4349], ["Si", 0.5237, 0.0322, 0.4334], ["Si", 0.7263, 0.2407, 0.4305], ["Si", 0.5134, 0.5076, 0.4326], ["Si", 0.7233, 0.7119, 0.4408], ["Si", 0.1275, 0.3704, 0.3907], ["Si", 0.3736, 0.1237, 0.3901], ["Si", 0.1205, 0.8747, 0.393], ["Si", 0.3735, 0.6248, 0.3919], ["Si", 0.6202, 0.3753, 0.3867], ["Si", 0.8742, 0.1247, 0.3931], ["Si", 0.6285, 0.8711, 0.3964], ["Si", 0.8758, 0.6166, 0.3968], ["Si", 0.9978, 0.2493, 0.3482], ["Si", 0.2476, 0.9965, 0.3482], ["Si", 0.9948, 0.7471, 0.3502], ["Si", 0.2511, 0.4987, 0.3478], ["Si", 0.4948, 0.2487, 0.3461], ["Si", 0.7499, 0.9961, 0.3498], ["Si", 0.5008, 0.7526, 0.3497], ["Si", 0.7538, 0.5012, 0.3481], ["Si", 0.125, 0.125, 0.3043], ["Si", 0.375, 0.375, 0.3043], ["Si", 0.125, 0.625, 0.3043], ["Si", 0.375, 0.875, 0.3043], ["Si", 0.625, 0.125, 0.3043], ["Si", 0.875, 0.375, 0.3043], ["Si", 0.625, 0.625, 0.3043], ["Si", 0.875, 0.875, 0.3043], ["Si", 0.0, 0.0, 0.2608], ["Si", 0.25, 0.25, 0.2608], ["Si", 0.0, 0.5, 0.2608], ["Si", 0.25, 0.75, 0.2608], ["Si", 0.5, 0.0, 0.2608], ["Si", 0.75, 0.25, 0.2608], ["Si", 0.5, 0.5, 0.2608], ["Si", 0.75, 0.75, 0.2608], ["Si", 0.125, 0.375, 0.2174], ["Si", 0.375, 0.125, 0.2174], ["Si", 0.125, 0.875, 0.2174], ["Si", 0.375, 0.625, 0.2174], ["Si", 0.625, 0.375, 0.2174], ["Si", 0.875, 0.125, 0.2174], ["Si", 0.625, 0.875, 0.2174], ["Si", 0.875, 0.625, 0.2174], ["Si", 0.0, 0.25, 0.1739], ["Si", 0.25, 0.0, 0.1739], ["Si", 0.0, 0.75, 0.1739], ["Si", 0.25, 0.5, 0.1739], ["Si", 0.5, 0.25, 0.1739], ["Si", 0.75, 0.0, 0.1739], ["Si", 0.5, 0.75, 0.1739], ["Si", 0.75, 0.5, 0.1739], ["Si", 0.125, 0.125, 0.1304], ["Si", 0.375, 0.375, 0.1304], ["Si", 0.125, 0.625, 0.1304], ["Si", 0.375, 0.875, 0.1304], ["Si", 0.625, 0.125, 0.1304], ["Si", 0.875, 0.375, 0.1304], ["Si", 0.625, 0.625, 0.1304], ["Si", 0.875, 0.875, 0.1304], ["Si", 0.0026, 0.9992, 0.0857], ["Si", 0.2543, 0.247, 0.0836], ["Si", 0.0074, 0.4956, 0.0898], ["Si", 0.2524, 0.7505, 0.0884], ["Si", 0.4997, 0.0008, 0.0824], ["Si", 0.7541, 0.2466, 0.0884], ["Si", 0.4977, 0.5024, 0.0879], ["Si", 0.7476, 0.7551, 0.0855], ["Si", 0.1331, 0.3842, 0.0427], ["Si", 0.3778, 0.1284, 0.0346], ["Si", 0.1385, 0.8788, 0.0443], ["Si", 0.3714, 0.6247, 0.0441], ["Si", 0.6313, 0.3803, 0.0491], ["Si", 0.8802, 0.1273, 0.0423], ["Si", 0.6288, 0.876, 0.0354], ["Si", 0.8858, 0.6259, 0.0503], ["Si", 0.9899, 0.2773, 0.0026], ["Si", 0.2813, 0.9597, 0.9925], ["Si", 0.0171, 0.7402, 0.0073], ["Si", 0.2215, 0.5386, 0.9968], ["Si", 0.5237, 0.2655, 0.9993], ["Si", 0.7238, 0.0497, 0.9966], ["Si", 0.4836, 0.7462, 0.9966], ["Si", 0.7836, 0.4814, 0.0094], ["O", 0.6136, 0.4511, 0.8087], ["Al", 0.9909, 0.1952, 0.5746], ["O", 0.2671, 0.5358, 0.7148], ["O", 0.8994, 0.2129, 0.62], ["O", 0.8612, 0.8119, 0.7561], ["O", 0.8001, 0.4831, 0.5361], ["O", 0.7511, 0.6857, 0.6802], ["Si", 0.8176, 0.2069, 0.7313], ["O", 0.0788, 0.3502, 0.6556], ["O", 0.5452, 0.2049, 0.8125], ["Al", 0.4473, 0.9513, 0.6816], ["Al", 0.803, 0.7604, 0.6303], ["Al", 0.5441, 0.7885, 0.792], ["O", 0.1015, 0.8592, 0.6214], ["Al", 0.218, 0.9683, 0.8918], ["O", 0.9818, 0.1795, 0.8053], ["Al", 0.5585, 0.2193, 0.5736], ["Al", 0.9807, 0.9708, 0.624], ["Al", 0.3585, 0.0298, 0.595], ["O", 0.4478, 0.7087, 0.8322], ["O", 0.269, 0.2698, 0.4793], ["O", 0.8733, 0.3699, 0.9937], ["O", 0.1812, 0.8171, 0.8659], ["Al", 0.771, 0.4501, 0.7888], ["Al", 0.8183, 0.7212, 0.8027], ["O", 0.7358, 0.5509, 0.9683], ["O", 0.309, 0.1647, 0.624], ["Si", 0.2161, 0.1849, 0.8515], ["O", 0.5167, 0.5691, 0.6626], ["O", 0.3879, 0.3995, 0.7911], ["O", 0.3373, 0.2888, 0.865], ["O", 0.9383, 0.819, 0.9741], ["O", 0.6694, 0.7205, 0.8216], ["Al", 0.197, 0.9235, 0.6617], ["O", 0.771, 0.3191, 0.4721], ["O", 0.9508, 0.927, 0.895], ["Al", 0.0111, 0.3372, 0.8175], ["O", 0.112, 0.3742, 0.7751], ["Si", 0.955, 0.9179, 0.5335], ["O", 0.5988, 0.2634, 0.627], ["Al", 0.9221, 0.9631, 0.7654], ["Al", 0.7026, 0.7761, 0.5388], ["O", 0.9605, 0.9307, 0.8183], ["Si", 0.5277, 0.3382, 0.7857], ["O", 0.222, 0.9799, 0.9462], ["O", 0.0279, 0.4519, 0.4841], ["Al", 0.0854, 0.396, 0.5315], ["O", 0.6297, 0.1345, 0.446], ["O", 0.1406, 0.6194, 0.6416], ["O", 0.7857, 0.0734, 0.7571], ["Al", 0.2838, 0.7245, 0.828], ["O", 0.4856, 0.1082, 0.6871], ["O", 0.4179, 0.2892, 0.5553], ["Al", 0.1164, 0.4684, 0.6254], ["Al", 0.1074, 0.1736, 0.7625], ["O", 0.0873, 0.0587, 0.6545], ["Al", 0.7624, 0.2918, 0.631], ["Al", 0.4718, 0.9518, 0.5281], ["O", 0.0518, 0.2474, 0.9569], ["Al", 0.8699, 0.5422, 0.8738], ["O", 0.2542, 0.4541, 0.5352], ["O", 0.2882, 0.5106, 0.9514], ["O", 0.3871, 0.8538, 0.9818], ["O", 0.5553, 0.8435, 0.6754], ["Al", 0.3316, 0.5561, 0.5713], ["Al", 0.0877, 0.7167, 0.5964], ["O", 0.7639, 0.0593, 0.8458], ["O", 0.2769, 0.7842, 0.4809], ["O", 0.0645, 0.8146, 0.541], ["O", 0.6133, 0.6116, 0.4458], ["O", 0.0746, 0.0037, 0.7494], ["O", 0.2873, 0.4489, 0.6183], ["O", 0.1754, 0.8055, 0.7013], ["O", 0.9622, 0.969, 0.4852], ["O", 0.5558, 0.8257, 0.5368], ["Al", 0.3757, 0.4789, 0.6722], ["O", 0.4577, 0.5075, 0.8797], ["Al", 0.5631, 0.2516, 0.6851], ["O", 0.5647, 0.3151, 0.738], ["O", 0.4568, 0.0062, 0.4779], ["O", 0.8872, 0.1985, 0.8907], ["O", 0.8525, 0.9046, 0.6446], ["O", 0.7241, 0.7952, 0.9238], ["Al", 0.2416, 0.4667, 0.7682], ["O", 0.8854, 0.4399, 0.8286], ["O", 0.5864, 0.1647, 0.8974], ["O", 0.2284, 0.1681, 0.8006], ["Al", 0.2058, 0.9062, 0.7456], ["O", 0.1201, 0.1175, 0.4483], ["O", 0.5025, 0.0655, 0.5709], ["O", 0.004, 0.6154, 0.7159], ["O", 0.1138, 0.0796, 0.87], ["O", 0.5172, 0.6487, 0.953], ["O", 0.9267, 0.6761, 0.6049], ["O", 0.9548, 0.4636, 0.9096], ["O", 0.7001, 0.6849, 0.5917], ["Al", 0.3659, 0.3639, 0.5065], ["O", 0.3456, 0.9262, 0.6364], ["O", 0.7537, 0.4576, 0.6196], ["Al", 0.3303, 0.1748, 0.6851], ["Al", 0.8491, 0.8831, 0.9349], ["Al", 0.4422, 0.4984, 0.9383], ["Al", 0.7388, 0.1256, 0.8981], ["Al", 0.8616, 0.6745, 0.722], ["O", 0.4922, 0.3609, 0.9607], ["O", 0.5387, 0.6966, 0.7468], ["Al", 0.8649, 0.536, 0.5834], ["O", 0.8029, 0.5918, 0.7666], ["O", 0.3334, 0.0715, 0.8692], ["O", 0.7373, 0.2355, 0.6875], ["O", 0.2462, 0.5582, 0.8203], ["O", 0.7948, 0.3144, 0.7643], ["Al", 0.0135, 0.8259, 0.8575], ["O", 0.2395, 0.6893, 0.5692], ["Al", 0.6078, 0.5561, 0.6107], ["O", 0.5671, 0.9458, 0.7907], ["O", 0.407, 0.3245, 0.6803], ["O", 0.3124, 0.9446, 0.5493], ["O", 0.8272, 0.8735, 0.5531], ["Al", 0.2874, 0.2947, 0.5904], ["Al", 0.5846, 0.7001, 0.6949], ["Al", 0.6627, 0.0654, 0.8019], ["O", 0.4685, 0.4399, 0.4758], ["O", 0.6254, 0.1588, 0.9866], ["O", 0.699, 0.2624, 0.5513], ["O", 0.1145, 0.6407, 0.9861], ["O", 0.4866, 0.5397, 0.5761], ["O", 0.028, 0.4846, 0.5778], ["O", 0.7048, 0.5679, 0.8832], ["Al", 0.9975, 0.3103, 0.9096], ["O", 0.1396, 0.2666, 0.5682], ["O", 0.9355, 0.2849, 0.5329], ["Al", 0.5766, 0.5956, 0.8463], ["O", 0.7751, 0.0295, 0.9461], ["Al", 0.3424, 0.4438, 0.8468], ["O", 0.3007, 0.9923, 0.7085], ["Al", 0.1447, 0.6484, 0.6967], ["Al", 0.2287, 0.8139, 0.5317], ["Al", 0.4624, 0.1736, 0.8654], ["O", 0.9915, 0.0317, 0.5688], ["Al", 0.9448, 0.0734, 0.8529], ["O", 0.7648, 0.7395, 0.4889], ["Al", 0.0638, 0.2081, 0.6766], ["Si", 0.7963, 0.3406, 0.5221], ["O", 0.1283, 0.6287, 0.4445], ["O", 0.1942, 0.2075, 0.7128], ["Al", 0.6776, 0.6509, 0.9328], ["O", 0.1095, 0.3073, 0.8634], ["O", 0.2599, 0.8126, 0.784], ["O", 0.9224, 0.6896, 0.847], ["O", 0.9611, 0.197, 0.7196]]}, "structure_after_r2scan": {"lattice_angstrom": [[10.88, 0.0, 0.0], [0.0, 10.88, 0.0], [0.0, 0.0, 31.281]], "sites_fractional": [["Si", 0.0096, 0.0199, 0.4363], ["Si", 0.222, 0.2187, 0.4322], ["Si", 0.0325, 0.5134, 0.4362], ["Si", 0.2272, 0.7339, 0.4346], ["Si", 0.5188, 0.0304, 0.4333], ["Si", 0.7186, 0.2398, 0.4303], ["Si", 0.5098, 0.5134, 0.4315], ["Si", 0.7213, 0.7151, 0.439], ["Si", 0.126, 0.3712, 0.3906], ["Si", 0.3714, 0.1223, 0.3897], ["Si", 0.1165, 0.8749, 0.3932], ["Si", 0.3705, 0.6288, 0.3915], ["Si", 0.6153, 0.3762, 0.3871], ["Si", 0.8701, 0.1281, 0.3931], ["Si", 0.626, 0.8725, 0.396], ["Si", 0.8739, 0.6174, 0.3967], ["Si", 0.9971, 0.2493, 0.3479], ["Si", 0.2458, 0.995, 0.3479], ["Si", 0.9939, 0.746, 0.3497], ["Si", 0.2507, 0.4989, 0.3476], ["Si", 0.4936, 0.2477, 0.3458], ["Si", 0.7488, 0.9968, 0.3494], ["Si", 0.5003, 0.7528, 0.349], ["Si", 0.7519, 0.5, 0.3482], ["Si", 0.125, 0.125, 0.3043], ["Si", 0.375, 0.375, 0.3043], ["Si", 0.125, 0.625, 0.3043], ["Si", 0.375, 0.875, 0.3043], ["Si", 0.625, 0.125, 0.3043], ["Si", 0.875, 0.375, 0.3043], ["Si", 0.625, 0.625, 0.3043], ["Si", 0.875, 0.875, 0.3043], ["Si", 0.0, 0.0, 0.2608], ["Si", 0.25, 0.25, 0.2608], ["Si", 0.0, 0.5, 0.2608], ["Si", 0.25, 0.75, 0.2608], ["Si", 0.5, 0.0, 0.2608], ["Si", 0.75, 0.25, 0.2608], ["Si", 0.5, 0.5, 0.2608], ["Si", 0.75, 0.75, 0.2608], ["Si", 0.125, 0.375, 0.2174], ["Si", 0.375, 0.125, 0.2174], ["Si", 0.125, 0.875, 0.2174], ["Si", 0.375, 0.625, 0.2174], ["Si", 0.625, 0.375, 0.2174], ["Si", 0.875, 0.125, 0.2174], ["Si", 0.625, 0.875, 0.2174], ["Si", 0.875, 0.625, 0.2174], ["Si", 0.0, 0.25, 0.1739], ["Si", 0.25, 0.0, 0.1739], ["Si", 0.0, 0.75, 0.1739], ["Si", 0.25, 0.5, 0.1739], ["Si", 0.5, 0.25, 0.1739], ["Si", 0.75, 0.0, 0.1739], ["Si", 0.5, 0.75, 0.1739], ["Si", 0.75, 0.5, 0.1739], ["Si", 0.125, 0.125, 0.1304], ["Si", 0.375, 0.375, 0.1304], ["Si", 0.125, 0.625, 0.1304], ["Si", 0.375, 0.875, 0.1304], ["Si", 0.625, 0.125, 0.1304], ["Si", 0.875, 0.375, 0.1304], ["Si", 0.625, 0.625, 0.1304], ["Si", 0.875, 0.875, 0.1304], ["Si", 0.0017, 0.9991, 0.0857], ["Si", 0.2531, 0.2468, 0.0837], ["Si", 0.0053, 0.497, 0.0896], ["Si", 0.2506, 0.7511, 0.0883], ["Si", 0.4984, 0.0003, 0.0823], ["Si", 0.7531, 0.2472, 0.0882], ["Si", 0.4976, 0.5019, 0.088], ["Si", 0.7472, 0.7544, 0.0855], ["Si", 0.1289, 0.3812, 0.0429], ["Si", 0.3745, 0.1264, 0.0342], ["Si", 0.1336, 0.8764, 0.0435], ["Si", 0.3675, 0.6213, 0.0444], ["Si", 0.6293, 0.38, 0.0485], ["Si", 0.8776, 0.1255, 0.0419], ["Si", 0.6258, 0.8735, 0.0351], ["Si", 0.8819, 0.6245, 0.0494], ["Si", 0.9852, 0.2758, 0.0023], ["Si", 0.2764, 0.9588, 0.9932], ["Si", 0.0143, 0.7361, 0.0064], ["Si", 0.2172, 0.5344, 0.9977], ["Si", 0.5209, 0.2634, 0.9997], ["Si", 0.719, 0.0479, 0.9973], ["Si", 0.4757, 0.7458, 0.9974], ["Si", 0.7803, 0.4801, 0.0084], ["O", 0.5956, 0.4489, 0.8083], ["Al", 0.976, 0.1991, 0.5747], ["O", 0.2471, 0.5398, 0.7152], ["O", 0.8882, 0.2203, 0.6214], ["O", 0.8413, 0.8092, 0.7562], ["O", 0.7843, 0.486, 0.5363], ["O", 0.7296, 0.6926, 0.6798], ["Si", 0.8012, 0.2057, 0.7312], ["O", 0.072, 0.3541, 0.6564], ["O", 0.53, 0.2033, 0.8128], ["Al", 0.4208, 0.9592, 0.685], ["Al", 0.7874, 0.7639, 0.63], ["Al", 0.5258, 0.7887, 0.793], ["O", 0.0866, 0.8624, 0.621], ["Al", 0.2029, 0.9654, 0.8929], ["O", 0.9671, 0.1766, 0.8044], ["Al", 0.545, 0.2212, 0.5739], ["Al", 0.965, 0.9713, 0.6226], ["Al", 0.3403, 0.0378, 0.5948], ["O", 0.4257, 0.7074, 0.8314], ["O", 0.2702, 0.269, 0.4778], ["O", 0.8699, 0.369, 0.992], ["O", 0.1657, 0.8139, 0.8674], ["Al", 0.7535, 0.4475, 0.7889], ["Al", 0.7986, 0.7192, 0.8031], ["O", 0.7317, 0.5465, 0.9664], ["O", 0.2941, 0.1822, 0.6197], ["Si", 0.2024, 0.1784, 0.8501], ["O", 0.4981, 0.5828, 0.6617], ["O", 0.3699, 0.3962, 0.792], ["O", 0.3233, 0.2809, 0.865], ["O", 0.9369, 0.8091, 0.971], ["O", 0.6491, 0.7173, 0.8219], ["Al", 0.1742, 0.9256, 0.6646], ["O", 0.7569, 0.3191, 0.4729], ["O", 0.9379, 0.9262, 0.8939], ["Al", 0.9965, 0.3338, 0.8169], ["O", 0.0965, 0.372, 0.7743], ["Si", 0.9426, 0.9234, 0.5319], ["O", 0.5832, 0.263, 0.6276], ["Al", 0.9032, 0.9601, 0.7652], ["Al", 0.6928, 0.7805, 0.5371], ["O", 0.946, 0.9274, 0.8175], ["Si", 0.5097, 0.3357, 0.786], ["O", 0.2144, 0.9814, 0.9468], ["O", 0.0173, 0.4522, 0.483], ["Al", 0.0658, 0.3978, 0.5312], ["O", 0.6234, 0.1335, 0.4469], ["O", 0.1253, 0.6222, 0.6415], ["O", 0.769, 0.0722, 0.7566], ["Al", 0.261, 0.7156, 0.8296], ["O", 0.4512, 0.1192, 0.6873], ["O", 0.412, 0.2958, 0.5532], ["Al", 0.1013, 0.4718, 0.6247], ["Al", 0.0923, 0.1685, 0.7608], ["O", 0.0671, 0.06, 0.6544], ["Al", 0.7458, 0.2948, 0.6307], ["Al", 0.4588, 0.9532, 0.5285], ["O", 0.0451, 0.2446, 0.9561], ["Al", 0.8552, 0.5382, 0.8734], ["O", 0.2441, 0.4486, 0.5367], ["O", 0.2803, 0.5017, 0.9518], ["O", 0.3811, 0.8523, 0.9805], ["O", 0.5319, 0.8556, 0.6747], ["Al", 0.3181, 0.5618, 0.5702], ["Al", 0.073, 0.7202, 0.5965], ["O", 0.7524, 0.0567, 0.8455], ["O", 0.27, 0.7865, 0.4811], ["O", 0.051, 0.8199, 0.5404], ["O", 0.6129, 0.6133, 0.4451], ["O", 0.054, 0.0013, 0.7485], ["O", 0.2724, 0.457, 0.6171], ["O", 0.132, 0.8041, 0.701], ["O", 0.9535, 0.9758, 0.4841], ["O", 0.5458, 0.8295, 0.5385], ["Al", 0.3578, 0.494, 0.6713], ["O", 0.4427, 0.5042, 0.8798], ["Al", 0.5455, 0.2538, 0.6855], ["O", 0.5462, 0.3135, 0.7382], ["O", 0.4503, 0.0038, 0.4777], ["O", 0.8748, 0.1948, 0.8906], ["O", 0.8357, 0.9081, 0.6435], ["O", 0.7191, 0.7893, 0.9219], ["Al", 0.2249, 0.4668, 0.7691], ["O", 0.8705, 0.4371, 0.8276], ["O", 0.5738, 0.1542, 0.8965], ["O", 0.2126, 0.163, 0.799], ["Al", 0.176, 0.8901, 0.7474], ["O", 0.1174, 0.1187, 0.4482], ["O", 0.4863, 0.0692, 0.5711], ["O", 0.9755, 0.6052, 0.7129], ["O", 0.1002, 0.0753, 0.8693], ["O", 0.5087, 0.6466, 0.9533], ["O", 0.9124, 0.6792, 0.6055], ["O", 0.9455, 0.4593, 0.9073], ["O", 0.6893, 0.6867, 0.5907], ["Al", 0.3604, 0.3692, 0.5043], ["O", 0.3193, 0.946, 0.6389], ["O", 0.7366, 0.4615, 0.6202], ["Al", 0.3103, 0.2033, 0.678], ["Al", 0.8416, 0.8783, 0.9351], ["Al", 0.4342, 0.4941, 0.9395], ["Al", 0.7274, 0.1196, 0.8989], ["Al", 0.8382, 0.6723, 0.7219], ["O", 0.4883, 0.3564, 0.9601], ["O", 0.5195, 0.7046, 0.7462], ["Al", 0.8474, 0.5413, 0.5835], ["O", 0.7811, 0.5903, 0.7668], ["O", 0.3186, 0.0638, 0.8675], ["O", 0.7199, 0.2342, 0.6875], ["O", 0.228, 0.5498, 0.8227], ["O", 0.7762, 0.3127, 0.764], ["Al", 0.9983, 0.8229, 0.8568], ["O", 0.2223, 0.6911, 0.5682], ["Al", 0.5926, 0.5633, 0.6107], ["O", 0.5515, 0.9455, 0.793], ["O", 0.3954, 0.3419, 0.6788], ["O", 0.2996, 0.9455, 0.5501], ["O", 0.8156, 0.8788, 0.5522], ["Al", 0.2738, 0.3097, 0.5839], ["Al", 0.5644, 0.7132, 0.6942], ["Al", 0.6478, 0.0654, 0.803], ["O", 0.4596, 0.4544, 0.4758], ["O", 0.6237, 0.1587, 0.9855], ["O", 0.6885, 0.2645, 0.5537], ["O", 0.1118, 0.6365, 0.9855], ["O", 0.4725, 0.5478, 0.5759], ["O", 0.0117, 0.4882, 0.5776], ["O", 0.6898, 0.5634, 0.8823], ["Al", 0.9863, 0.306, 0.9095], ["O", 0.1228, 0.2707, 0.5667], ["O", 0.9199, 0.2891, 0.5334], ["Al", 0.5587, 0.5919, 0.8467], ["O", 0.7671, 0.0237, 0.9463], ["Al", 0.3244, 0.4372, 0.8487], ["O", 0.2855, 0.9617, 0.7157], ["Al", 0.1177, 0.6456, 0.6969], ["Al", 0.2146, 0.8173, 0.5308], ["Al", 0.4476, 0.1661, 0.8658], ["O", 0.9763, 0.0369, 0.5683], ["Al", 0.9314, 0.0698, 0.8526], ["O", 0.7585, 0.7461, 0.4878], ["Al", 0.0423, 0.2105, 0.6746], ["Si", 0.7809, 0.3435, 0.5224], ["O", 0.1279, 0.6262, 0.446], ["O", 0.179, 0.2, 0.7098], ["Al", 0.6679, 0.6478, 0.9328], ["O", 0.0969, 0.3022, 0.8622], ["O", 0.2068, 0.782, 0.7843], ["O", 0.9056, 0.6869, 0.8461], ["O", 0.9448, 0.1994, 0.7189]]}, "definitions": "The barrier for holes is the channel's valence edge less the insulator's, and that for electrons is the insulator's conduction edge less the channel's. By our own rule, the glass's valence edge passes over one filled level for every 20 anions, which in oxides usually puts it 0.2 to 0.7 eV under the highest, and with nitrogen can put it further. Its conduction edge passes over up to as many empty levels that are spread over fewer than ten atoms.", "run_times": ["r²SCAN and HSE06 on the channel's crystal in our DFT code (8 atoms): 26 s on 16 vCPUs (Intel Xeon).", "melt, quench and vibrations of the glass with PET-MAD, 6 runs (125 atoms): 2,697 to 4,099 s each on 4 vCPUs (AMD EPYC).", "r²SCAN relaxation of the glass in our DFT code, 6 runs (125 atoms): 99 to 333 s each on 16 vCPUs (AMD EPYC, Intel Xeon).", "levels of the glass in our DFT code, once with HSE06 and twice with dielectric-dependent PBE0, 6 runs (125 atoms): 133 to 356 s each on 16 vCPUs (AMD EPYC, Intel Xeon).", "melt and quench of the insulator on the channel with PET-MAD, 10 runs (239 atoms): 725 to 1,711 s each on 16 vCPUs (AMD EPYC, Intel Xeon).", "r²SCAN relaxation of the stack in our DFT code, 10 runs (239 atoms): 59 to 265 s each on 16 vCPUs (AMD EPYC, Intel Xeon)."]}